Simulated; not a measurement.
{"formula": "PdSi", "space_group": "Pnma", "property": "dilute substitutional solute", "of": {"solute": "As"}, "method": {"name": "r²SCAN supercell, relaxed in a fixed cell and corrected for its strain", "program": "dft", "known_error": "In pure non-magnetic metals, plain r²SCAN missed 22 measured heats of solution by 0.13 eV on average and up to 0.5, 32 changes of volume by 0.6 Å³ and up to 3.8, with transition metals' the worst, and 18 bindings with a vacancy by 0.07 eV and up to 0.2, and all three heats at saturation were 0.3 to 0.7 eV too high; no compound was checked."}, "notes": ["One atom of As took the place of one of Si or Pd in a supercell of 64 atoms that repeats every 10.8 Å, and the atoms were relaxed in the fixed cell. Each of two unlike sites was calculated."], "structure": {"cell": {"a": 5.582, "b": 3.451, "c": 6.132}, "sites": [["Pd", "4c", 0.0029, 0.25, 0.1912], ["Si", "4c", 0.1761, 0.25, 0.5723]], "relaxed_in": "r²SCAN", "starting_structure": "a measured one from the Crystallography Open Database"}, "values": {"replaces": "Si", "heat_of_solution_from_its_element_eV": 0.66, "chemical_potential_of_the_replaced_atom_for_that_heat_from_its_element_eV": 0.0, "heat_of_solution_at_saturation_eV": 0.91, "change_of_volume_Å3_per_solute_atom": 3.7}, "ground_state": {"method": "r²SCAN", "program": "dft", "energy_above_hull_meV_per_atom": 2, "magnetic_order": "none"}, "notes_on_the_results": {"notes": ["Its heat of solution on Si is 0.66 eV, counted from black As (space group Cmce, not its usual form). That is for the growth of the host that favours the solute most, with a chemical potential, counted from the element at 0 K, of 0.00 eV for Si, in equilibrium with elemental Si. The heat would be 2.24 eV on Pd, in the growth that favours each. At saturation the heat on Si is 0.91 eV, with chemical potentials, counted from the elements at 0 K, of −0.25 eV for As and 0.00 eV for Si, in equilibrium with elemental Si and solid SiAs (structure by analogy). That heat depends on how stable solid SiAs really is, for which only a predicted structure was used. The higher the heat at saturation, the less dissolves.", "With the As on Si, relaxing moves the nearest atoms: 6 Pd by 0.07 Å outwards on average; 2 Si by 0.04 Å outwards. The As stays on the site, and as nearest neighbours has 6 Pd at 2.51 to 2.65 Å and 2 Si at 2.80 Å. By the cell's stress and the host's bulk modulus, each atom of As would swell the crystal by 3.7 Å³, or 25% of a mean atom's volume. This state has no moments, and no run started with one on the solute.", "On Pd the As would change the volume by +8.9 Å³, and has 6 Si at 2.39 to 2.88 Å and 4 Pd at 2.74 to 3.34 Å.", "No site between the atoms was calculated. Each cell was relaxed again after the As had been pushed 0.3 Å off its place, so that no symmetry could hold it. That gained no more than 0.02 eV. A lower form may still have been missed. Zero-point motion and the entropy of vibrations are left out."]}, "run_times": {"this_property": ["Choice of a supercell: 3 s on 16 vCPUs (AMD EPYC).", "r²SCAN single point (8 atoms, 1,536 k-points): 10 s on 16 vCPUs (AMD EPYC).", "r²SCAN single point, 6 runs: from 9 s (8 atoms, 1,536 k-points) to 3.5 min (64 atoms, 192 k-points) on 16 vCPUs (AMD EPYC), summing to 8.7 min.", "r²SCAN relaxation in a fixed cell, 6 runs (64 atoms, 16 k-points): from 22 s (4 steps) to 65 s (5 steps) on 16 vCPUs (AMD EPYC), summing to 4.5 min.", "Together these used 3.6 vCPU-hours.", "Its runs, timed or not, include those on the perfect crystal, but not any shared ones behind its elements' energies and its competing phases."]}}